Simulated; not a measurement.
{"formula": "K4PbF6", "space_group": "R-3c", "property": "core-level shift in X-ray photoemission", "of": {"line": "Pb 4f", "reference": "lead, in space group 225"}, "method": {"name": "r²SCAN without spin–orbit coupling, with a core electron taken out of one atom in a supercell of 44 atoms, and the valence electrons relaxed (ΔSCF). Our own script subtracts the reference crystal's result", "program": "VASP 6.6.1, with our DFT code and pydefect 0.10.1 for a charged supercell's images", "known_error": "Our only tests on halides were five lines of Cl, Br and I, whose shifts lay from 0.3 eV below rough measured ones to 1.7 above them, and in oxides with a gap most shifts were about 1 eV too high."}, "notes": ["The hole leaves the supercell charged. The screening part includes a correction of +1.00 eV for its periodic images, with the electrons' permittivity of 2.2 that our DFT code gives in r²SCAN.", "Counted from the valence band's top, as the known error's measurements of such crystals are too, a shift tells as much of that top as of the atom's charge. Counted from the Fermi level, as most spectra are, the line would lie higher by up to that top's real distance from the conduction band. The top is r²SCAN's, whose error differs between kinds of state, so a small shift between two crystals with unlike tops may be the functional's.", "A positive shift is a higher binding energy than the reference's. The initial-state part is from the level's depth in the ground state, and the screening part is positive where the hole is screened less well than in the reference. Satellites, vibrations and surfaces are left out.", "The level's depth is from the crystal's own cell, and the screening part from two runs of the supercell with the same settings, with the hole and without. There the hole's atom is a species of its own, and the others may have softer PAW files.", "The reference was calculated at its measured structure.", "The remaining notes are on the crystal's structure and ground state.", "Without spin–orbit coupling, the gap in r²SCAN of a halide of Tl or Pb is typically about 10% too narrow.", "With spin–orbit coupling a gap in r²SCAN is usually too narrow, so it needn't be nearer the real one than the gap without."], "structure": {"cell": {"a": 10.589, "c": 13.118}, "sites": [["K", "6a", 0, 0, 0.25], ["K", "18e", 0.3578, 0, 0.25], ["Pb", "6b", 0, 0, 0], ["F", "36f", 0.0301, 0.1955, 0.3897]], "relaxed_in": "r²SCAN", "starting_structure": "a calculated one from the Materials Cloud three-dimensional crystals database, as copied in the data set Massive Atomic Diversity"}, "values": {"binding_energy_from_the_valence_band_top_eV": 137.01, "binding_energy_shift_eV": 0.11, "initial_state_part_eV": -2.51, "screening_part_eV": 2.62, "counted_from": "the valence band's top", "reference_counted_from": "the Fermi level"}, "ground_state": {"method": "r²SCAN", "program": "our DFT code", "energy_above_hull_meV_per_atom": 57, "magnetic_order": "none"}, "run_times": {"this_property": ["Our DFT code, r²SCAN DFPT permittivity and Born charges with their ground state (22 atoms, 3×3×3 k-mesh, further k-points of its own for the field's response): 14 s on 16 vCPUs (AMD EPYC).", "pydefect, image-charge correction: 2 s on 4 vCPUs (AMD EPYC).", "Its runs, timed or not, include those on its reference."]}}